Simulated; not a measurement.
{"formula": "AlSnO(BO3)", "space_group": "Pnma", "property": "large polarons", "method": {"name": "r²SCAN, by Fröhlich's model and Feynman's solution of it, from the band masses, the Born charges and the vibrations at Γ", "program": "dft", "known_error": "In our tests on six simple semiconductors and halides, the electrons' coupling lay within 20% of the value that follows from measurements in five (listed by Devreese, arXiv:cond-mat/0004497) and was half of it in CuCl (whose measured phonon we took from memory), and holes, edges of d or f bands and compounds of Pb, Bi or Po weren't tested."}, "notes": ["Spin–orbit coupling is left out. Where an edge is made of the levels of Sn, other than s levels, it can change that carrier's mass severalfold, and the other values change with the mass.", "Masses are in electron masses, at the polar phonons' energy from each band edge, and α is the Fröhlich coupling. The model leaves out short-range forces, which can trap a carrier whatever its α.", "Here k is in the reciprocal vectors of the cell that is given.", "The remaining notes are on the crystal's structure and ground state.", "The gap in r²SCAN is typically 20 to 30% too narrow, by our tests."], "values": {"electron_frohlich_coupling": null, "electron_polaron_binding_meV": null, "electron_polaron_mass_m_e": null, "hole_frohlich_coupling": 2.78, "hole_polaron_binding_meV": 186, "hole_polaron_mass_m_e": 2.2, "mean_longitudinal_polar_phonon_meV": 65}, "structure": {"cell": {"a": 7.226, "b": 5.69, "c": 7.746}, "sites": [["Al", "4a", 0, 0, 0], ["Sn", "4c", 0.0933, 0.25, 0.3618], ["B", "4c", 0.2743, 0.25, 0.7646], ["O", "4c", 0.1572, 0.25, 0.9034], ["O", "4c", 0.4009, 0.25, 0.3808], ["O", "8d", 0.1637, 0.5419, 0.1928]], "relaxed_in": "r²SCAN", "starting_structure": "a guess, made by putting other elements into another crystal's structure, and relaxing or resizing it with learned potentials"}, "ground_state": {"method": "r²SCAN", "program": "dft", "energy_above_hull_meV_per_atom": 0, "magnetic_order": "none"}, "notes_on_the_results": {"notes": ["ε∞ is 4.05 and ε₀ is 11.8, and 1/ε∞ − 1/ε₀, as a mean over directions, is 0.160. The longitudinal polar modes that screen most lie between 21 and 168 meV. One mean stands for them only roughly.", "Electrons, at Γ: the conductivity mass is 2.1, and α uses ⟨√m⟩² = 3.3. Summed over the polar modes, α is 4.41, and with a mean phonon of 65 meV the length √(ħ/2mω) is 4.2 Å. The polaron is bound by 307 meV, and its mass is 6.7. By direction and band, the masses run from about 2.0 to 7.1 or more, so one mass stands for them only roughly. So heavy a carrier, with so short a length, may really be a small polaron, which this model doesn't describe. Another valley at a point near k = (0.5, 0.2, 0.5), 0.09 eV further from the gap, is left out. None of these numbers for the electrons counts as a value, since their band is so far from a parabola that the fitted conductivity mass may be far too light.", "Holes, at Γ: the conductivity mass is 1.2, and α uses ⟨√m⟩² = 1.2. Summed over the polar modes, α is 2.78, and with a mean phonon of 64 meV the length √(ħ/2mω) is 6.9 Å. The polaron is bound by 186 meV, and its mass is 2.2."]}, "run_times": {"this_property": ["r²SCAN DFPT Γ-point phonons, permittivity and Born charges with their ground state (28 atoms, 36 k-points, further k-points of its own for the field's response): 54 s on 16 vCPUs (AMD EPYC).", "r²SCAN single point with band energies (28 atoms, 36 k-points, bands at 56 k-points): 13 s on 16 vCPUs (AMD EPYC).", "r²SCAN single point with band energies, 3 runs (28 atoms, 36 k-points, bands at 7 k-points): 14 to 15 s each on 4 vCPUs (AMD EPYC), summing to 43 s.", "Together these used 21 vCPU-minutes."]}}